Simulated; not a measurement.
{"formula": "V4Mn3Ga", "space_group": "Pmmm", "property": "magnetic moments under pressure", "method": {"name": "r²SCAN, from cells of slightly less and more volume with the shape and atoms relaxed, at 0 K", "program": "dft", "known_error": "In our tests of r²SCAN on three strongly magnetic metals, the net moment's fall with pressure was within 12% of the measured one in two of them, but three times too small in YFe₂, and in 29 crystals whose d ln m/d ln V was 1 or more, another meta-GGA found no magnetic order in half, and typically differed by a factor of two in the rest."}, "notes": ["r²SCAN can give V, Cr or Mn moments that are too large, or that the real metal lacks, and may then make it far too soft. In one test, on ten metals in which a third or more of the atoms were of those elements and had at least 1 μB, three bulk moduli were 24 to 43% below the measured ones, and the rest within 18%.", "The remaining notes are on the crystal's structure and ground state.", "r²SCAN can give a metal moments that are too large, or that the real one lacks, and can choose the wrong order.", "r²SCAN's large moments on V made several metals' volumes over 5% too large in our tests."], "values": {"log_moment_slope_with_log_volume": 1.64, "hydrostatic_bulk_modulus_GPa": 96.9}, "structure": {"cell": {"a": 3.042, "b": 4.253, "c": 8.48}, "sites": [["V", "1a", 0, 0, 0], ["V", "1c", 0, 0, 0.5], ["V", "2r", 0, 0.5, 0.2438], ["Mn", "1f", 0.5, 0.5, 0], ["Mn", "2s", 0.5, 0, 0.2502], ["Ga", "1h", 0.5, 0.5, 0.5]], "relaxed_in": "r²SCAN", "starting_structure": "a calculated one from the Alexandria database"}, "ground_state": {"method": "r²SCAN", "program": "dft", "energy_above_hull_meV_per_atom": 60, "magnetic_order": "ferrimagnetic"}, "notes_on_the_results": {"notes": ["With 2% less and more volume (steps of 0.02 in ln V), and the shape and atoms relaxed, in the same magnetic order, the pressure changes by +2.02 and −1.85 GPa, which is a bulk modulus of 96.9 GPa. Each 1% of volume changes a by 0.36%, b by 0.30% and c by 0.33%.", "The integral of the spin density's size, which is 2.30 μB per atom, changes by −3.37% when squeezed and by +3.18% when stretched, so d ln m/d ln V is 1.64. The net moment changes by +0.020 and −0.020 μB per formula unit."]}, "run_times": {"this_property": ["r²SCAN relaxation in a fixed cell, 8 runs (8 atoms, 800 k-points, spin-polarised): from 17 s (1 step) to 64 s (3 steps) on 16 vCPUs (Intel Xeon), summing to 4.3 min."]}}